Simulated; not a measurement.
{"formula": "Tl2Pu2TeSe6", "space_group": "C2/m", "property": "magnetic ground state among collinear orders", "method": {"name": "r²SCAN+rVV10", "program": "dft", "known_error": "On compounds of Ce, Yb and the actinides in our tests, it told rightly whether a magnet has a net moment or is an antiferromagnet in 29 of 41, and gave moments to 30 of 43 that have no magnetic order."}, "notes": ["The moments are spins alone, and a site's is that within a sphere whose radius is about 0.4 of its atom's shortest bond.", "A label such as Se1 counts that element's sites, in the structure's order.", "The values with spin–orbit coupling rest on a further run, with no atom moved and the spins started along c. All the others leave it out. A small change in an actinide's spin doesn't show that the coupling matters little.", "A partly filled 5f shell has several states in r²SCAN, and a calculation can end in one that is up to 0.1 eV per atom above the lowest, with another gap and another ranking of the magnetic orders.", "The moments on plutonium are the spins alone, without the orbital moment, which opposes the spin and is usually as large or larger. The real moments on plutonium, and their order, may be quite different, or they may vanish. With five 5f electrons plutonium's real moment is about 1 μB at most, and with six it is zero, so a larger spin here doesn't mean a larger real moment.", "r²SCAN puts the filled 5f levels of plutonium too high and the empty ones too low, so the real gap may be much wider than r²SCAN's.", "The ground state's two gaps alone don't show whether spin–orbit coupling has inverted the bands.", "With spin–orbit coupling a gap in r²SCAN+rVV10 is usually too narrow, unless the bands are inverted, so it needn't be nearer the real one than the gap without."], "caution": "Some of these results are doubtful; see the notes after them.", "structure": {"cell": {"a": 7.263, "b": 12.652, "c": 7.891, "beta": 108.99}, "sites": [["Tl", "4g", 0, 0.1734, 0], ["Pu", "4h", 0, 0.3328, 0.5], ["Te", "2c", 0, 0, 0.5], ["Se", "4i", 0.2487, 0, 0.2894], ["Se", "8j", 0.2359, 0.1591, 0.7093]], "relaxed_in": "r²SCAN+rVV10", "starting_structure": "a calculated one from the Alexandria database"}, "values": {"magnetic_order": "ferromagnetic", "kind_of_order_is_decided_in_this_method": false, "net_moment_μB_per_formula_unit": 10.0, "magnetisation_T": 0.34, "site_moments_μB": {"Pu": 4.82, "Se1": -0.05, "Se2": -0.06}, "with_spin_orbit": {"sizes_of_spin_moments_μB": {"Pu": 4.63}, "net_spin_moment_μB_per_formula_unit": 9.7}, "without_it_on_the_same_k_points": {"sizes_of_spin_moments_μB": {"Pu": 4.82}, "net_spin_moment_μB_per_formula_unit": 10.0}, "list_of_orders": [{"order": "spins opposed in half of the Pu–Pu pairs at 4.19 Å, none at 4.23 Å and half at 7.82 Å", "energy_meV_per_magnetic_atom": -111}, {"order": "spins opposed in none of the Pu–Pu pairs at 4.19 Å, all at 4.23 Å and none at 7.82 Å", "energy_meV_per_magnetic_atom": -111}, {"order": "spins opposed in all of the Pu–Pu pairs at 4.19 Å, none at 4.23 Å and all at 7.82 Å", "energy_meV_per_magnetic_atom": -111}, {"order": "spins opposed in half of the Pu–Pu pairs at 4.19 Å, all at 4.23 Å and all at 7.82 Å", "energy_meV_per_magnetic_atom": -107}, {"order": "parallel spins", "energy_meV_per_magnetic_atom": 0}]}, "ground_state": {"method": "r²SCAN+rVV10", "program": "dft", "energy_above_hull_meV_per_atom": 74}, "notes_on_the_results": {"notes": ["By their coarse meshes of k-points, the list's energies can be several meV off.", "The magnetic order is undecided, since the lowest states are too close to rank with confidence. One of them has opposed spins and no net moment, and the values are for another.", "This is the lowest state found from 11 collinear starts. The list's distances and energies, per Pu, are from rougher runs with fewer k-points, on the structure relaxed from parallel spins. With the two compared states relaxed and with the full k-points, the best other state (spins opposed in none of the pairs at 4.19 Å, all at 4.23 Å and none at 7.82 Å) lies 0.8 meV per Pu higher. The list leaves out further states, from −107 up.", "The rougher runs and the final ones disagree by far more than their k-points explain, so they probably reached different fillings of the orbitals. So the differences from parallel spins in the list aren't couplings of the spins, and the order is in doubt."]}}